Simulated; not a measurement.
{"formula": "HgCdO2", "space_group": "R-3m", "property": "point defect", "of": {"defect": "interstitial Hg"}, "method": {"name": "r²SCAN supercell at one k-point, searched from several starting structures in PBEsol, relaxed in VASP, given its energies by single points in our DFT code, corrected for its size, and set against HSE06's band edges", "program": "VASP 6.6.1 for the supercells' structures, with our DFT code for their energies, our DFT code for the band edges and the permittivity, and pydefect 0.10.1 for the correction", "known_error": "This sort of defect wasn't checked systematically, but donors' levels deeper than 0.1 eV were 0.4 eV from measured ones on average, and anion vacancies' 0.6 eV; formation energies were 0.5 eV off for Schottky and Frenkel pairs, nearly all in halides, and a like calculation of neutral oxygen vacancies was 0.8 eV off. All those tests but the oxygen vacancies' had VASP's energies for the supercells, and not our DFT code's. The cells weren't relaxed again in our DFT code, which would usually change the energies only slightly. A capture's relaxation and emission peak are more sensitive to that."}, "notes": ["Charges from +2 to 0 were calculated, in a supercell of 48 atoms whose images lie 9.6 Å apart. There, at one mean-value k-point, away from Γ, VASP relaxed eight defect structures with PBEsol, and then, with r²SCAN, the best at each charge that the defect held. A relaxation stops, often at its first step in the second functional, once it is predicted to gain under 4 meV more in the first or 8 meV in the second, and that gain is counted. One that runs out of steps may have up to 50 meV left. The size correction (after Kumagai and Oba) uses a static permittivity of 7.4 to 10.5 by axis.", "Each charge's spin was chosen at a k-point that splits degenerate levels, and in PBEsol unless another came close there, so a higher one may be the true one. Only its likeliest places were calculated, so a lower one may have been missed. Only the nearest neighbours are listed, so longer bonds may be left out.", "The remaining notes are on the crystal's structure and ground state.", "The gap of an oxide of Zn, Cd, In or tetravalent Sn in r²SCAN is often half the real one."], "caution": "Some of these results are doubtful; see the notes after them.", "values": {"host_band_gap_eV": 1.92, "stable_charges": [2, 0], "further_charges_may_be_stable": true, "transition_levels": [{"charges": "+2/0", "above_valence_band_eV": 1.32, "below_conduction_band_eV": 0.6}], "formation_energy_with_fermi_level_at_valence_band_top_eV": {"+2": 0.25, "+1": 1.62, "0": 2.88}, "formation_energy_with_fermi_level_in_mid_gap_eV": 2.17, "growth_for_these_energies": {"chemical_potentials_from_elements_at_0_K_eV": {"Hg": 0.0}, "in_equilibrium_with": ["elemental Hg", "solid CdO from the Materials Project"]}, "capture_of_a_carrier": {"charge_before": 0, "captures": "hole", "zero_phonon_line_eV": 1.26, "relaxation_energy_eV": 0.27, "mean_phonon_energy_meV": 31, "huang_rhys_factor": null, "classical_barrier_to_nonradiative_capture_eV": null, "emission_peak_if_radiative_eV": 0.99, "emission_width_at_300_K_eV": 0.29}}, "structure": {"cell": {"a": 3.49, "c": 18.682}, "sites": [["Hg", "3a", 0, 0, 0], ["Cd", "3b", 0, 0, 0.5], ["O", "6c", 0, 0, 0.1057]], "relaxed_in": "r²SCAN", "starting_structure": "a calculated one from the Materials Project"}, "ground_state": {"method": "r²SCAN", "program": "our DFT code", "energy_above_hull_meV_per_atom": 0, "magnetic_order": "none"}, "notes_on_the_results": {"notes": ["Aligned by the mean electrostatic potential, HSE06's valence-band top lies 0.70 eV below r²SCAN's, and its conduction-band bottom 0.35 eV above r²SCAN's, whose gap is 0.87 eV with the supercell's settings. These values leave out spin–orbit coupling, which widens the ground state's gap by 0.04 eV. Unless it is said below, a deep level stays put while those edges move, so its depth changes by that edge's shift.", "The formation energies and levels are from single points in our DFT code with r²SCAN, at the same k-point, on the structures that VASP relaxed: the perfect cell's and the defect's at charges of +2, +1 and 0. The elements' energies are our DFT code's too, as the chemical potentials are. The structures, the spins, the orbitals that decide which states count and the relaxation that follows a capture are VASP's. So are r²SCAN's own gap and band edges above.", "The level (+2/0) takes more than one electron at once, but there the charge +1 lies 0.05 eV higher, so near that a negative U isn't shown.", "At a charge of +2, it has 2 O at 2.06 Å, and one Cd atom has moved 0.9 Å away from it. At a charge of 0, it has 3 O at 2.44 to 2.53 Å and 3 Hg at 2.72 to 2.74 Å.", "By these energies the crystal can't form from O₂ at 1000 K and 1 bar (−1.10 eV for O), so the growth that needs the least of that gas is taken, whether or not it is the best.", "At a charge of 0 the defect can capture a hole from the valence-band top, which frees 1.26 eV. The atoms then move, by 7.4 amu^½ Å in mass-weighted distance, and give 0.27 eV to phonons, so the emission peaks at 0.99 eV. Of that relaxation, 0.12 eV is the correction for the cell's size, mostly for the ions' polarisation beyond it. The motion and its forces are only those within the cell. By the forces that set off that motion, the phonons' mean energy is 31 meV. That makes the band 0.22 eV wide at half its height in the cold, and 0.29 eV at 300 K. The classical barrier to capture and the Huang–Rhys factor are too sensitive to the small forces that were left on the initial structure to be given. Any error in HSE06's gap passes into these energies. This capture is at the level (+1/0), 1.26 eV above the valence-band top and 0.65 eV below the conduction-band bottom. That isn't among the levels above, since the state at a charge of +1 misses being stable by 0.05 eV where it comes nearest. In that state, with one unpaired electron and 63% of the atoms' spin on one Hg and three O, it has 4 O at 2.30 to 2.75 Å and 1 Hg at 2.78 Å. Stiff modes rule the phonons' mean energy, and far softer ones the atoms' motion, so a Huang–Rhys factor made from that energy couldn't be trusted. In our tests in GaN, this method's emission peaks were 0.15 to 0.9 eV too low.", "No run was made at a negative charge, since the search stops where PBEsol shows no level of the defect's own for more electrons, so such a state isn't ruled out. Not every starting structure settled in the search for a distortion that traps an electron at a charge of +2, so a lower state at a charge of +1 may have been missed."]}, "run_times": {"this_property": ["Our DFT code, HSE06 single point (4 atoms, 256 k-points): 15 s on 16 vCPUs (AMD EPYC).", "Our DFT code, r²SCAN single point with band energies (4 atoms, 432 k-points, bands at 4 k-points): 5 s on 4 vCPUs (AMD EPYC).", "Our DFT code, r²SCAN DFPT Γ-point phonons, permittivity and Born charges with their ground state (4 atoms, 432 k-points, 1,372-point k-mesh for the density and further k-points of its own for the field's response): 41 s on 16 vCPUs (AMD EPYC).", "pydefect, finite-size charge corrections, 10 runs: 2 to 3 s each on 4 vCPUs (AMD EPYC), summing to 23 s.", "Our DFT code, r²SCAN single point, 4 runs (1 k-point): from 31 s (49 atoms, charged cell) to 62 s (49 atoms, spin-polarised, charged cell) on 4 vCPUs (Intel Xeon), summing to 3.0 min.", "Its runs, timed or not, include those on the perfect crystal, and any on an element, but not those behind its hull of competing phases."]}}